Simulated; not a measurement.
{"formula": "Na2PdS2", "space_group": "Cmc2_1", "property": "refractive index and optical absorption", "method": {"name": "r²SCAN by independent particles, moved to HSE06's gap, without excitons, local fields, phonons or spin–orbit coupling", "program": "dft", "known_error": "In our tests on 54 crystals with direct gaps over 1.2 eV, it missed the refractive index measured below the gap by 3% on average, while Abbe numbers were about a quarter too high, and absorption near the edge was often only half the measured."}, "notes": ["The onsets share the error of HSE06's gap. In our tests on nine compounds of Pd, Pt or Ir without moments, none an oxide, fluoride or chloride, HSE06 missed the measured gap by 0.3 eV on average, either way.", "Coordinates of k are in the reciprocal axes of the conventional cell.", "The remaining notes are on the crystal's structure and ground state.", "The gap in r²SCAN is typically 20 to 30% too narrow, by our tests."], "structure": {"cell": {"a": 3.552, "b": 10.323, "c": 10.87}, "sites": [["Na", "4a", 0, 0.068, 0], ["Na", "4a", 0, 0.3268, 0.2103], ["Pd", "4a", 0, 0.366, 0.8742], ["S", "4a", 0, 0.046, 0.2574], ["S", "4a", 0, 0.2202, 0.4932]], "relaxed_in": "r²SCAN", "starting_structure": "a calculated one from the Materials Project"}, "values": {"refractive_index_at_long_wavelengths": 2.43, "electronic_permittivity": 5.89, "refractive_index_at_589_nm": 2.7, "refractive_index_at_589_nm_by_polarisation": {"along a": 3.13, "along b": 2.34, "along c": 2.57}, "birefringence_at_long_wavelengths": 0.583, "birefringence_at_589_nm": 0.793, "abbe_number": null, "onset_of_direct_absorption_at_1_per_μm_eV": 2.61, "onset_above_band_gap_eV": 0.59, "onset_of_direct_absorption_at_10_per_μm_eV": 2.76, "direct_absorption_at_589_nm_per_μm": 0, "efficiency_of_an_ideal_solar_cell_0.5_μm_thick_by_direct_absorption_percent": 7.6}, "ground_state": {"method": "r²SCAN", "program": "dft", "energy_above_hull_meV_per_atom": 0, "magnetic_order": "none"}, "notes_on_the_results": {"notes": ["Every transition is moved up by 0.93 eV, which makes the least direct gap 2.59 eV, as in HSE06. The band gap in HSE06 is 2.03 eV, and without phonons nothing is absorbed between the two.", "The transition across r²SCAN's least direct gap, at a point near k = (0.22, 0.17, 0), is weak: its Kane energy 2|p|²/m is 0.08 eV, as a mean over polarisations (0.03 along a, 0.19 along b and 0.00 along c). The first transition at that point whose mean Kane energy is 1 eV or more lies 1.05 eV higher.", "The polarisations' onsets lie close together: their spread, from where one reaches 1 per μm to where all do, is 0.07 eV.", "Up to 10 eV, the mean ε₂, smoothed, has peaks of 8.8 at 3.7 eV, 7.4 at 6.2 eV and 4.7 at 9.2 eV.", "The mean index rises by 0.3841 from 656 to 486 nm, for an Abbe number of 4.4, which doesn't count, since the crystal absorbs at or near those wavelengths.", "Sunlight (AM1.5G) offers 14.0 mA/cm² above the band gap of 2.03 eV, of which a film 500 nm thick on a mirror, with no reflection at its front, absorbs 4.9 by direct transitions. With only the radiative loss of a perfect absorber with that gap, a film's efficiency would be 7.6%. With so indirect a gap a real film also absorbs with a phonon's help, as silicon does, and could be far more efficient.", "The remaining notes are on the crystal's structure and ground state.", "An estimate puts this formula's other structure higher. It rests on a stored DFT result in the DFT code's r²SCAN+rVV10, shifted by a fit to the scale of the DFT code's r²SCAN. Only the shift depends on a structure that a learned potential relaxed."]}, "run_times": {"this_property": ["HSE06 single point with band energies (10 atoms, 96 k-points, bands at 2 k-points): 41 s on 16 vCPUs (AMD EPYC).", "r²SCAN single point with independent-particle optics, 2 runs (10 atoms, 80 k-points): 15 s (1 k-point for the optics, 27 empty bands) and 2.6 min (49 empty bands) on 4 vCPUs (AMD EPYC).", "Together these used 22 vCPU-minutes."]}}